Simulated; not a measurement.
{"formula": "Ac2C2I", "space_group": "C2/c", "property": "orbital make-up of the electronic states", "method": {"name": "r²SCAN+rVV10, with Löwdin's projections of the states", "program": "our DFT code", "known_error": "In our tests on 61 crystals, our DFT code and VASP agreed within 0.05 eV on a centre and 1 point on a share nine times in ten, but another choice of orbitals often changes a share by 10 to 60% of itself, and typically moves a centre by 0.1 eV, or by 0.3 for an early metal's d and 0.7 for a metal's p."}, "notes": ["Our DFT code projects the states on free atoms' orbitals, made orthogonal by Löwdin's method, and our own script averages over energy, so counts and shares are approximate.", "A shell's centre is the mean energy of the middle 80% of its filled states, over all its element's atoms, and its marks are the means around their 10% and 90% points. Its count includes its share of the bonds, so a formally empty shell has one too.", "Energies are from the Fermi level, and states are counted down to −12 eV, or −17 for Ac 6d, C 2p and I 5p. A shell may have gaps between its marks, so its centre is a mean and needn't be a level. Weight in a distant band can pull a mark far out, and the centre too.", "Densities of states are of both spins, and are converged to about 5%, except beside narrow peaks and in dips. Those at the Fermi level are averaged over about 0.1 eV, so beside a steep edge they take in its tail.", "The rest of the states lies in shells that aren't named, such as most elements' outer s, or in no orbital, as between the atoms. Most metals' empty p shells aren't projected on, so their neighbours' counts and shares take in part of that weight.", "The d shell of Ac is wide enough to take in part of the neighbours' states, so its weight in the filled states and at the Fermi level can be too high.", "The f shell of Ac is empty in the free atom, so its count is mixed in from other states, and its weight in the filled states and at the Fermi level depends much on the projection.", "These states are calculated without spin–orbit coupling, which would split I 5p."], "values": {"filled_shells": {"Ac 6d": {"electrons_per_atom": 2.0, "centre_eV": null, "lower_mark_eV": null, "upper_mark_eV": -0.4}, "Ac 5f": {"electrons_per_atom": 0.3, "centre_eV": -3.49, "lower_mark_eV": -6.6, "upper_mark_eV": -0.3}, "C 2p": {"electrons_per_atom": 3.0, "centre_eV": null, "lower_mark_eV": null, "upper_mark_eV": -1.4}, "I 5p": {"electrons_per_atom": 5.1, "centre_eV": -5.22, "lower_mark_eV": -6.1, "upper_mark_eV": -4.1}}, "states_at_the_fermi_level_per_eV_per_atom": 0.34, "mean_states_per_eV_per_atom_in_ranges_from_the_fermi_level": {"−1.5 to 0 eV": 0.37, "−0.3 to 0 eV": 0.39, "0 to 0.3 eV": 0.23, "0 to 1.5 eV": 0.37}, "shares_at_the_fermi_level_percent": {"Ac 6d": 50, "C 2p": 34, "Ac 5f": 12, "I 5p": 1, "the rest": 4}, "states_at_the_fermi_level_per_eV_per_atom_of_its_element": {"Ac 6d": 0.42, "Ac 5f": 0.1, "C 2p": 0.29, "I 5p": 0.018}}, "structure": {"cell": {"a": 16.557, "b": 4.471, "c": 7.126, "beta": 99.49}, "sites": [["Ac", "8f", 0.1575, 0.1981, 0.1536], ["C", "8f", 0.2266, 0.3631, 0.5261], ["I", "4e", 0, 0.7032, 0.25]], "relaxed_in": "r²SCAN+rVV10", "starting_structure": "a calculated one from the Open Quantum Materials Database"}, "ground_state": {"method": "r²SCAN+rVV10", "program": "our DFT code", "energy_above_hull_meV_per_atom": 0, "magnetic_order": "none"}, "notes_on_the_results": {"notes": ["Part of Ac 6d lies far down, among the s bands, which pull its lower mark down to −10.7 eV, and can pull its centre too, which comes out at −3.36 eV, so neither is given as a value.", "Part of C 2p lies far down, among the s bands, which pull its lower mark down to −11.4 eV, and can pull its centre too, which comes out at −4.30 eV, so neither is given as a value.", "Within 1.5 eV of the Fermi level the density of states, per eV and atom and averaged over about 0.1 eV, is highest (0.71) at the upper end of that range. Within 1.5 eV of the Fermi level it is lowest (0.14) at the lower end of that range."]}, "run_times": {"this_property": ["Our DFT code, r²SCAN+rVV10 single point with density of states (10 atoms, 320 k-points, 2,250-point k-mesh for the density of states): 3.1 min on 16 vCPUs (Intel Xeon)."]}}